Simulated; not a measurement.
{"formula": "PdSCl4", "space_group": "C2/c", "property": "spin–orbit splittings at the band edges", "method": {"name": "r²SCAN with spin–orbit coupling", "program": "dft", "known_error": "In our tests on 11 semiconductors with no atom heavier than tellurium, r²SCAN's split-off energies were typically 5% under the measured ones (in Carrier and Wei, arXiv:cond-mat/0403409), while its gaps are usually too narrow, and its spin splittings have had only one test against measurement (Sakano et al., arXiv:1205.3005)."}, "notes": ["The bands, and so the gap, were made self-consistent with spin–orbit coupling, with no atom moved.", "The crystal has an inversion, which with time reversal keeps every level twofold, so no band's spins are split.", "Coordinates of k are in the reciprocal axes of the conventional cell."], "caution": "The crystal's structure or ground state is in some doubt; see the notes after the results.", "structure": {"cell": {"a": 6.56, "b": 21.433, "c": 6.738, "beta": 104.24}, "sites": [["Pd", "4e", 0, -0.0002, 0.25], ["S", "4e", 0, 0.3837, 0.25], ["Cl", "8f", 0.224, 0.3253, 0.4094], ["Cl", "8f", 0.2485, 0.0034, 0.0598]], "relaxed_in": "r²SCAN+rVV10", "starting_structure": "a calculated one from the Alexandria database"}, "values": {"r²SCAN_gap_without_the_coupling_eV": 0.34, "r²SCAN_gap_with_the_coupling_eV": 0.35, "valence_top_at": "Γ", "conduction_bottom_at": "near k = (0.4, 0.96, −0.49)", "valence_spin_splitting_meV": 0, "valence_spin_splitting_coefficient_α_eV_Å": 0, "conduction_spin_splitting_meV": 0, "conduction_spin_splitting_coefficient_α_eV_Å": 0}, "ground_state": {"method": "r²SCAN+rVV10", "program": "dft", "energy_above_hull_meV_per_atom": 155, "magnetic_order": "none"}, "notes_on_the_results": {"notes": ["Without the coupling, neither edge is a threefold level that lies clear of the other bands, so no split-off energy is given.", "The remaining notes are on the crystal's structure and ground state.", "In r²SCAN+rVV10, a gap as narrow as this crystal's is often half the real one, or less."]}, "run_times": {"this_property": ["r²SCAN single point (12 atoms, 36 k-points): 6 s on 4 vCPUs (AMD EPYC).", "r²SCAN single point (12 atoms, 108 k-points): 10 s on 16 vCPUs (Intel Xeon).", "r²SCAN single point with band energies (12 atoms, 60 k-points, bands at 117 k-points): 18 s on 16 vCPUs (Intel Xeon).", "r²SCAN single point with band energies (12 atoms, 60 k-points, bands at 16 k-points): 9 s on 4 vCPUs (AMD EPYC).", "r²SCAN+SOC single point with band energies (12 atoms, 40 k-points, with a search for the band edges over many further k-points): 9 s on 16 vCPUs (AMD EPYC).", "Together these used 11 vCPU-minutes."]}}